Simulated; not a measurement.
{"formula": "CsPbScF6", "space_group": "P312", "property": "effective masses", "method": {"name": "r²SCAN without spin–orbit coupling or phonons, as the bare bands' conductivity masses, averaged over each edge's carriers at 300 K", "program": "The DFT code and BoltzTraP2 26.3.1"}, "notes": ["A carrier's mass is the harmonic mean over directions.", "The distance to the next band is the least at one k-point, among the states within 0.1 eV of the edge.", "Spin–orbit coupling on its heavy atoms can change the masses markedly.", "Values are capped at 50 mₑ. A heavier mass is only rough, and the interpolation's noise can make it far too light.", "Coordinates of k are in the reciprocal axes of the conventional cell.", "The remaining notes are on the crystal's structure and ground state.", "The gap of a halide in r²SCAN is typically 25 to 35% too narrow, by our tests.", "With spin–orbit coupling a gap in r²SCAN is usually too narrow, so it needn't be nearer the real one than the gap without."], "caution": "Some of these results are doubtful; see the notes after them.", "structure": {"cell": {"a": 6.177, "c": 6.043}, "sites": [["Cs", "1a", 0, 0, 0], ["Pb", "1d", "1/3", "2/3", 0.5], ["Sc", "1f", "2/3", "1/3", 0.5], ["F", "6l", 0.4079, 0.0499, 0.3119]], "relaxed_in": "r²SCAN", "starting_structure": "a calculated one from the Alexandria database"}, "values": {"electron_mass_mₑ": 1.7, "electron_masses_by_direction_mₑ": {"in the ab plane": 3.3, "along c": 0.87}, "electron_density_of_states_mass_mₑ": 2.0, "effective_density_of_conduction_states_at_300_K_per_cm3": 7e+19, "conduction_bottom_at": "A", "distance_to_the_next_conduction_band_eV": 1.1, "hole_mass_mₑ": 8.0, "hole_masses_by_direction_mₑ": {"in the ab plane": 5.5, "along c": "over 50"}, "hole_density_of_states_mass_mₑ": 12, "effective_density_of_valence_states_at_300_K_per_cm3": 1.1e+21, "valence_top_at": "near k = (0.33, 0.33, 0.45)", "distance_to_the_next_valence_band_eV": 1.42}, "ground_state": {"method": "r²SCAN", "program": "dft", "energy_above_hull_meV_per_atom": 63, "magnetic_order": "none"}, "notes_on_the_results": {"notes": ["Holes, whose edge lies at a point near k = (0.33, 0.33, 0.45): 5.48 mₑ in the ab plane and 84 along c, with a harmonic mean of 7.97. Their density-of-states mass, with all bands and valleys, is 12.3 mₑ. At the edge's own wavevector, the next band lies 1.52 eV lower. Among the states within 0.1 eV of the edge, that vertical distance falls to about 1.42 eV."], "on_the_method": {"known_error": "We have no test on bands as narrow as its holes', whose masses depend strongly on the functional, and whose real carriers often hop as small polarons."}}, "run_times": {"this_property": ["r²SCAN single point with band energies, 3 runs (9 atoms, 4×4×4 k-mesh): from 9 s (bands at 1 k-point) to 21 s (bands at 77 k-points) on 4 vCPUs (Intel Xeon), summing to 44 s.", "r²SCAN single point with band energies, 3 runs (9 atoms, 4×4×4 k-mesh): from 5 s (bands at 255 k-points) to 19 s (bands at 320 k-points) on 16 vCPUs, summing to 38 s.", "BoltzTraP2, band interpolation and Boltzmann transport (9 atoms, 2 bands, 336 irreducible k-points): 4 s on 4 vCPUs (AMD EPYC).", "Together these used 13 vCPU-minutes."]}}